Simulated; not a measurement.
{"formula": "Co3(C4O4)2(OH)2", "space_group": "C2/m", "property": "effective masses", "method": {"name": "r²SCAN without spin–orbit coupling or phonons, as the bare bands' conductivity masses, averaged over each edge's carriers at 300 K", "program": "The DFT code and BoltzTraP2 26.3.1", "known_error": "We have no test on magnets or on bands as narrow as its electrons' and holes', whose masses depend strongly on the functional, and whose real carriers often hop as small polarons."}, "notes": ["A carrier's mass is the harmonic mean over directions.", "The distance to the next band is the least at one k-point, among the states within 0.1 eV of the edge.", "A density-of-states mass is that of one band with both spins which would hold as many carriers.", "The moments are held in their order, which a real crystal may have lost at 300 K. Another order, even of nearly the same energy, can halve or double a heavy mass.", "Values are capped at 50 mₑ. A heavier mass is only rough, and the interpolation's noise can make it far too light.", "Coordinates of k are in the reciprocal axes of the conventional cell.", "The remaining notes are on the crystal's structure and ground state.", "r²SCAN can choose the wrong magnetic order, or give one to a crystal that really has none."], "caution": "Some of these results are doubtful; see the notes after them.", "structure": {"cell": {"a": 9.583, "b": 12.597, "c": 5.425, "beta": 90.31}, "sites": [["Co", "2a", 0, 0, 0], ["Co", "4h", 0, 0.1232, 0.5], ["H", "4i", 0.2022, 0, 0.3413], ["C", "8j", 0.1914, 0.2428, 0.1611], ["C", "8j", 0.195, 0.1884, 0.9217], ["O", "4i", 0.1022, 0, 0.3265], ["O", "8j", 0.1212, 0.2375, 0.3527], ["O", "8j", 0.1284, 0.1127, 0.8239]], "relaxed_in": "r²SCAN", "starting_structure": "a measured one from the Crystallography Open Database"}, "values": {"electron_mass_mₑ": 12, "electron_masses_by_direction_mₑ": {"at 28° from [101]": 9.7, "along b": 11, "at 2° from [10−1]": 16}, "electron_density_of_states_mass_mₑ": 4.9, "effective_density_of_conduction_states_at_300_K_per_cm3": 2.7e+20, "conduction_bottom_at": "zone-boundary point k = (0, 0, 0.5)", "distance_to_the_next_conduction_band_of_its_spin_eV": 0.11, "distance_to_the_conduction_bottom_of_the_other_spin_eV": 1.13, "hole_mass_mₑ": 3.0, "hole_masses_by_direction_mₑ": {"along [10−1]": 1.6, "at 28° from the normal to the ab plane": 2.8, "along b": "over 50"}, "hole_density_of_states_mass_mₑ": 3.1, "effective_density_of_valence_states_at_300_K_per_cm3": 1.4e+20, "valence_top_at": "zone-boundary point k = (0, 1, 0)", "distance_to_the_next_valence_band_of_its_spin_eV": 0.25, "distance_to_the_valence_top_of_the_other_spin_eV": 0.31}, "ground_state": {"method": "r²SCAN", "program": "dft", "energy_above_hull_meV_per_atom": 296, "magnetic_order": "ferromagnetic", "kind_of_order_is_decided_in_this_method": false}, "notes_on_the_results": {"notes": ["Holes, whose edge lies at the zone-boundary point k = (0, 1, 0): 1.61 mₑ along [10−1], 2.81 at 28° from the normal to the ab plane and 51 along b, with a harmonic mean of 3.01. Their density-of-states mass, that of one band with both spins which would hold as many carriers as all their valleys do, is 3.13 mₑ. At the edge's own wavevector, the next band of its spin lies 0.50 eV lower. Among the states within 0.1 eV of the edge, that vertical distance falls to about 0.25 eV. The other spin's edge lies about 0.31 eV lower.", "HSE06 puts the conduction bottom at Γ, so the electrons' masses may differ from these.", "HSE06 puts the valence top at Γ, so the holes' masses may differ from these.", "The gap of these bands, 1.07 eV, is well under HSE06's, 3.26, but HSE06 can overstate the gaps of such compounds, so either may be the nearer.", "The remaining notes are on the crystal's structure and ground state.", "The magnetic order is undecided, since the lowest states are too close to rank with confidence.", "The gap depends on the order: in r²SCAN and on the same k-points, another state, with opposed spins and no net moment, has a gap that is 0.11 eV wider.", "Without a U, the gap in r²SCAN of a compound with moments on an open d shell can be several times too narrow."]}, "run_times": {"this_property": ["r²SCAN single point with band energies, 5 runs (23 atoms, 128 k-points, spin-polarised): from 29 s (bands at 60 k-points) to 61 s (bands at 320 k-points) on 16 vCPUs (AMD EPYC), summing to 4.1 min.", "BoltzTraP2, band interpolation and Boltzmann transport (23 atoms, 8 bands, 540 irreducible k-points): 10 s on 4 vCPUs (AMD EPYC).", "Together these used 66 vCPU-minutes."]}}